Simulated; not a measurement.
{"formula": "Fe6O7F5", "space_group": "P1", "property": "relaxed structure and formation energy", "method": {"name": "r²SCAN+U (U = 2.5 eV on Fe)", "program": "dft", "known_error": "On oxides and halides with a U in our tests, it missed measured formation enthalpies by 0.03 eV per atom and volumes by 1% on average. Its competing phases and elements may have used any of our builds. Put on one zero, their energies agreed within 0.13 meV per atom in nine of ten, but about one magnetic run in fifty ended in another state."}, "notes": ["A learned potential took the relaxation's first steps, and DFT finished it. No distortion of lower symmetry was looked for, except any that an order of spins or orbitals brings, so the crystal may be unstable against one.", "The hull is built from a list of measured and predicted phases of these elements, in the same method. Most of those were relaxed by a learned potential and then loosely by DFT, which in a few left the potential's cell as it was.", "The energies of the metals with a U, and of O₂, F₂ and Cl₂, each have a shift that is fitted to measured formation enthalpies.", "In our tests on fluorides of Cr and Co, the method favoured the metal's higher valence by about 0.2 eV per metal atom, which bears on the energy above the hull.", "A label such as Fe1 counts that element's sites, in the structure's order.", "The formation energy is relative to Fe's fitted energy, O₂'s fitted energy and F₂'s fitted energy.", "In our tests on oxides, the gap in r²SCAN with a U missed measured ones by 0.5 eV on average, and was about as often too wide as too narrow.", "r²SCAN+U can choose the wrong magnetic order, or give one to a crystal that really has none."], "caution": "Some of these results are doubtful; see the notes after them.", "values": {"formation_energy_eV_per_atom": -1.934, "energy_above_hull_meV_per_atom": 68, "band_gap_eV": 0.64, "gap_is_direct": false, "least_direct_gap_eV": 0.85, "density_g_per_cm3": 4.65, "volume_Å3_per_atom": 10.75, "magnetic_order": "ferrimagnetic", "kind_of_order_is_decided_in_this_method": true, "net_moment_μB_per_formula_unit": 1.0, "dimensions_of_bonding": 3, "is_polar": true, "nearest_neighbours_Å": {"Fe–O": 1.84, "Fe–F": 1.96}, "neighbours": {"Fe1 and Fe2": "4 O at 1.90 to 2.12 Å and 2 F at 2.07 to 2.18 Å [FeO₄F₂ octahedron, uneven bonds, angles 76 to 111°]", "Fe3 and Fe5": "3 O at 1.86 to 2.03 Å and 3 F at 1.96 to 2.11 Å [FeO₃F₃ octahedron, uneven bonds, angles 79 to 102°]", "Fe4": "4 O (2 at 1.84, 1 at 1.87 and 1 at 1.92 Å) and 2 F at 2.06 and 2.12 Å [FeO₄F₂ octahedron, uneven bonds, angles 79 to 103°]", "Fe6": "3 O (1 at 1.86, 1 at 1.88 and 1 at 1.91 Å) and 3 F (1 at 2.04, 1 at 2.15 and 1 at 2.16 Å) [FeO₃F₃ octahedron, uneven bonds, angles 77 to 114°]", "O1, O4 and O7": "3 Fe at 1.84 to 2.01 Å", "O2": "3 Fe (1 at 1.84, 1 at 2.03 and 1 at 2.12 Å)", "O3 and O6": "3 Fe at 1.86 to 1.98 Å", "O5": "3 Fe (1 at 1.86, 1 at 1.88 and 1 at 1.92 Å)", "F1, F2 and F3": "3 Fe at 1.98 to 2.18 Å", "F4 and F5": "3 Fe at 1.96 to 2.15 Å"}, "shortest_distances_of_other_pairs_Å": {"Fe–Fe": 2.9}, "lowest_mixture_of_other_formulas": [{"formula": "Fe2O3", "space_group": "R-3c", "share_of_atoms": 0.602, "formation_energy_eV_per_atom": -1.703, "structure_is_from": "the Materials Project"}, {"formula": "FeF3", "space_group": "R-3c", "share_of_atoms": 0.37, "formation_energy_eV_per_atom": -2.638, "structure_is_from": "the Materials Project"}, {"formula": "O2", "share_of_atoms": 0.028}], "energy_above_that_mixture_meV_per_atom": 68}, "structure": {"cell": {"a": 4.58, "b": 5.578, "c": 7.596, "alpha": 86.05, "beta": 89.82, "gamma": 88.02}, "sites": [["Fe", "1a", 0, 0, 0], ["Fe", "1a", -0.0089, 0.6931, 0.3657], ["Fe", "1a", 0.0198, 0.3467, 0.6981], ["Fe", "1a", 0.5139, 0.8443, 0.6815], ["Fe", "1a", 0.547, 0.1663, 0.3393], ["Fe", "1a", 0.5839, 0.5194, 0.0295], ["O", "1a", 0.2377, 0.0433, 0.7796], ["O", "1a", 0.3405, 0.8856, 0.4622], ["O", "1a", 0.7093, 0.8068, 0.9058], ["O", "1a", 0.7305, 0.4726, 0.2611], ["O", "1a", 0.8249, 0.3031, 0.9154], ["O", "1a", 0.8358, 0.975, 0.2411], ["O", "1a", 0.8145, 0.649, 0.5968], ["F", "1a", 0.2272, 0.7048, 0.1179], ["F", "1a", 0.2319, 0.3849, 0.4601], ["F", "1a", 0.3235, 0.2188, 0.1171], ["F", "1a", 0.3211, 0.5422, 0.7944], ["F", "1a", 0.737, 0.1508, 0.579]], "relaxed_in": "r²SCAN+U (U = 2.5 eV on Fe)", "before_relaxation": {"source": "a calculated one from the Materials Project", "space_group": "P1", "cell": {"a": 4.711, "b": 5.596, "c": 7.768, "alpha": 85.9, "beta": 89.44, "gamma": 89.22}, "sites": [["Fe", "1a", 0, 0, 0], ["Fe", "1a", 0.005, 0.692, 0.3688], ["Fe", "1a", 0.016, 0.3408, 0.697], ["Fe", "1a", 0.5091, 0.8392, 0.6829], ["Fe", "1a", 0.5363, 0.1547, 0.3396], ["Fe", "1a", 0.5822, 0.5194, 0.0335], ["O", "1a", 0.2116, 0.0437, 0.7798], ["O", "1a", 0.332, 0.8807, 0.4486], ["O", "1a", 0.7104, 0.8019, 0.9077], ["O", "1a", 0.7277, 0.4643, 0.2627], ["O", "1a", 0.8267, 0.3054, 0.9183], ["O", "1a", 0.8283, 0.9647, 0.2405], ["O", "1a", 0.83, 0.6348, 0.5918], ["F", "1a", 0.2266, 0.7044, 0.116], ["F", "1a", 0.2276, 0.3765, 0.4562], ["F", "1a", 0.3266, 0.2157, 0.1168], ["F", "1a", 0.3281, 0.5358, 0.7903], ["F", "1a", 0.7213, 0.1409, 0.5787]]}}, "notes_on_the_results": {"notes": ["Through their 4 O and 2 F, Fe1, Fe2 and Fe4 each share edges with 2 Fe, and corners with 8 Fe (Fe–O/F–Fe 121 to 136°). Through their 3 O and 3 F, Fe3, Fe5 and Fe6 each share edges with 2 Fe, and corners with 8 Fe (Fe–O/F–Fe 121 to 136°).", "Another structure of this formula, one from the Materials Project in space group Pm, lies 21 meV per atom below the crystal. That structure has a formation energy of −1.954 eV per atom and 10.9 Å³ per atom, and is listed with 18 atoms in its primitive cell. On its own mesh of k-points, that structure's gap is 0.8 eV in r²SCAN+U (a full calculation may find another magnetic order, and a gap that differs by about 1 eV).", "Occupations of the d shells' natural orbitals, out of 1 for each spin, with U = 2.5 eV on Fe: Fe1, majority 1.00, 0.99 × 3, 0.98 and minority 0.26, 0.22, 0.13, 0.11, 0.08; Fe2, majority 0.99 × 4, 0.98 and minority 0.26, 0.22, 0.12, 0.11, 0.08; Fe3, majority 1.00, 0.99 × 3, 0.98 and minority 0.27, 0.19, 0.12, 0.10, 0.08; Fe4, majority 0.99 × 4, 0.71 and minority 0.39, 0.21, 0.19 × 2, 0.11. Other sites are left out.", "The electrons with a U may settle in several states, and this is the lowest that a search found in this cell.", "The band gap runs from the top of the valence bands at the zone-boundary point k = (0.5, 0, 0) in the majority spin to the bottom of the conduction bands at a point near k = (0.17, 0.2, −0.29) in the other. The least direct gap within one spin lies at a point near k = (0.17, 0.2, −0.29). Here k is in the reciprocal axes of the conventional cell."]}, "run_times": {"relaxation_and_ground_state": ["The learned potential PET-OMat, first guess at the structure, which DFT may not use (18 atoms): 9 s on 4 vCPUs (AMD EPYC).", "r²SCAN+U single point, 55 runs (spin-polarised): from 8 s (18 atoms, 72 k-points, light settings) to 77 s (36 atoms, 96 k-points) on 16 vCPUs, summing to 23 min.", "r²SCAN+U single point, 3 runs (18 atoms, light settings): from 11 s (72 k-points) to 16 s (24 k-points, spin-polarised) on 4 vCPUs (AMD EPYC), summing to 39 s.", "r²SCAN+U search for the lowest filling of the orbitals, 2 runs (18 atoms, 18 k-points, spin-polarised, light settings): 24 s to 4.1 min each on 4 vCPUs.", "r²SCAN+U relaxation, 4 runs (spin-polarised): from 55 s (18 atoms, 96 k-points, 7 steps) to 2.0 min (36 atoms, 48 k-points, 8 steps) on 16 vCPUs (Intel Xeon), summing to 5.7 min.", "r²SCAN+U single point with band energies, 2 runs (18 atoms, 192 k-points, spin-polarised): 21 s (bands at 24 k-points) and 1.9 min (bands at 330 k-points) on 16 vCPUs.", "Together these used 8.6 vCPU-hours."]}}